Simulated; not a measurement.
{"formula": "SrHfSiO5", "space_group": "C2/c", "property": "relaxed structure and formation energy", "method": {"name": "r²SCAN", "program": "dft", "known_error": "On oxides and halides in our tests, it missed measured formation enthalpies by 0.07 eV per atom and volumes by 1% on average. Its competing phases and elements may have used one too. Put on one zero, their energies agreed within 0.13 meV per atom in nine of ten, but about one magnetic run in fifty ended in another state."}, "notes": ["A learned potential took the relaxation's first steps, and DFT finished it. No distortion of lower symmetry was looked for, except any that an order of spins or orbitals brings, so the crystal may be unstable against one.", "The values with spin–orbit coupling rest on a further run, with no atom moved. All the others leave it out.", "The hull is built from a list of measured and predicted phases of these elements, in the same method. Most of those were relaxed by a learned potential and then loosely by DFT, which in a few left the potential's cell as it was.", "In our tests the cohesive energies of 22 transition metals missed by 0.4 eV per atom on average, and a compound carries its elements' errors in proportion.", "A label such as O1 counts that element's sites, in the structure's order.", "The formation energy is relative to fcc Sr (ferromagnetic in r²SCAN, unlike the real metal; the moments lower that metal by about 8 meV per Sr atom), hcp Hf, diamond Si and O₂ molecules.", "Our list of phases has no other structure of this formula, so none was compared.", "The gap in r²SCAN is typically 20 to 30% too narrow, by our tests."], "structure": {"cell": {"a": 6.871, "b": 9.138, "c": 7.437, "beta": 113.7}, "sites": [["Sr", "4e", 0, 0.334, 0.25], ["Hf", "4a", 0, 0, 0], ["Si", "4e", 0, 0.6833, 0.25], ["O", "4e", 0, 0.0766, 0.25], ["O", "8f", 0.0956, 0.2129, 0.6234], ["O", "8f", 0.1809, 0.4265, 0.9016]], "relaxed_in": "r²SCAN", "before_relaxation": {"source": "a calculated one from the Alexandria database", "space_group": "C2/c", "cell": {"a": 6.947, "b": 9.189, "c": 7.507, "beta": 113.93}, "sites": [["Sr", "4e", 0, 0.3328, 0.25], ["Hf", "4a", 0, 0, 0], ["Si", "4e", 0, 0.6827, 0.25], ["O", "4e", 0, 0.0746, 0.25], ["O", "8f", 0.0932, 0.2131, 0.6216], ["O", "8f", 0.1825, 0.4279, 0.8996]]}}, "values": {"formation_energy_eV_per_atom": -3.462, "energy_above_hull_meV_per_atom": 8, "cohesive_energy_eV_per_atom": 6.84, "band_gap_eV": 5.34, "gap_is_direct": false, "least_direct_gap_eV": 5.38, "density_g_per_cm3": 5.81, "volume_Å3_per_atom": 13.36, "magnetic_order": "none", "formation_energy_with_spin_orbit_eV_per_atom": -3.46, "band_gap_with_spin_orbit_eV": 5.31, "least_direct_gap_with_spin_orbit_eV": 5.35, "dimensions_of_bonding": 3, "is_polar": false, "nearest_neighbours_Å": {"Si–O": 1.64, "Hf–O": 1.99, "Sr–O": 2.35}, "neighbours": {"Sr": "9 O (7 at 2.35 to 2.81 and 2 at 3.40 Å) and 1 Si at 3.19 Å [2 more O at 3.71 Å]", "Hf": "6 O (2 at 1.99, 2 at 2.12 and 2 at 2.14 Å) [HfO₆ octahedron]", "Si": "4 O (2 at 1.64 and 2 at 1.65 Å) [SiO₄ tetrahedron, angles 105 to 112°]", "O1": "2 Hf at 1.99 Å (139° apart) and 1 Sr at 2.35 Å", "O2": "1 Si at 1.65 Å, 1 Hf at 2.14 Å (Si–O–Hf 130°) and 2 Sr at 2.59 and 2.81 Å", "O3": "1 Si at 1.64 Å, 1 Hf at 2.12 Å (Si–O–Hf 145°) and 2 Sr at 2.55 and 3.40 Å"}, "shortest_distances_of_other_pairs_Å": {"Hf–Si": 3.44, "Sr–Hf": 3.53, "Hf–Hf": 3.72}, "lowest_mixture_of_other_formulas": [{"formula": "SrSiO3", "space_group": "C2/c", "share_of_atoms": 0.625, "formation_energy_eV_per_atom": -3.271, "structure_is_from": "the Materials Project"}, {"formula": "HfO2", "space_group": "P2_1/c", "share_of_atoms": 0.375, "formation_energy_eV_per_atom": -3.802, "structure_is_from": "the Materials Project"}], "energy_above_that_mixture_meV_per_atom": 8}, "notes_on_the_results": {"notes": ["Through its 9 O, Sr shares edges with 4 Sr, 4 Hf and 3 Si, and corners with 2 Hf and 2 Si. Through its 6 O, Hf shares edges with 4 Sr, and corners with 2 Sr, 2 Hf (Hf–O–Hf 139°) and 4 Si. Through its 4 O, Si shares edges with 3 Sr, and corners with 2 Sr and 4 Hf.", "No moments survive from a start with parallel spins.", "The band gap is indirect, from a point near k = (0.48, 0.04, −0.02) to Γ. The least direct gap lies at Γ. Here k is in the reciprocal axes of the conventional cell."]}, "run_times": {"relaxation_and_ground_state": ["The learned potential PET-MAD, first guess at the structure, which DFT may not use (16 atoms): 10 s on 4 vCPUs (Intel Xeon).", "r²SCAN single point, 2 runs (16 atoms): 9 s (30 k-points) and 15 s (45 k-points, spin-polarised) on 4 vCPUs (AMD EPYC).", "r²SCAN single point (16 atoms, 175 k-points): 7 s on 16 vCPUs (AMD EPYC).", "r²SCAN relaxation (16 atoms, 45 k-points, 5 steps): 9 s on 16 vCPUs (AMD EPYC).", "r²SCAN single point with band energies (16 atoms, 45 k-points, bands at 119 k-points): 14 s on 16 vCPUs (AMD EPYC).", "r²SCAN single point with band energies, 2 runs (16 atoms, 45 k-points): 13 s (bands at 17 k-points) and 14 s (bands at 32 k-points) on 4 vCPUs (AMD EPYC).", "r²SCAN+SOC single point with band energies (16 atoms, 30 k-points, bands at 12 k-points): 11 s on 16 vCPUs (AMD EPYC).", "Together these used 15 vCPU-minutes."]}}